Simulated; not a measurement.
{"formula": "Cu2HgGeTe4", "space_group": "I-42m", "property": "relaxed structure and formation energy", "method": {"name": "r²SCAN+rVV10", "program": "dft", "known_error": "On compounds with a large volume per atom in our tests, it missed measured formation enthalpies by 0.06 eV per atom and volumes by 1.7% on average. Its competing phases and elements may have used any of our builds. Put on one zero, their energies agreed within 0.13 meV per atom in nine of ten, but about one magnetic run in fifty ended in another state."}, "notes": ["A learned potential took the relaxation's first steps, and DFT finished it. No distortion of lower symmetry was looked for, except any that an order of spins or orbitals brings, so the crystal may be unstable against one.", "The values with spin–orbit coupling rest on a further run, with no atom moved. All the others leave it out.", "The hull is built from a list of measured and predicted phases of these elements, in the same method. Most of those were relaxed by a learned potential and then loosely by DFT, which in a few left the potential's cell as it was.", "In our tests the cohesive energies of 22 transition metals missed by 0.4 eV per atom on average, and a compound carries its elements' errors in proportion.", "Our list of phases has no other structure of this formula, so none was compared.", "r²SCAN+rVV10 puts Cu's and Ag's filled d levels too high, so such a compound's gap is typically 0.6 to 1.1 eV too narrow, and can close."], "caution": "Some of these results are doubtful; see the notes after them.", "structure": {"cell": {"a": 6.153, "c": 11.908}, "sites": [["Cu", "4d", 0, 0.5, 0.25], ["Hg", "2a", 0, 0, 0], ["Ge", "2b", 0, 0, 0.5], ["Te", "8i", 0.2357, 0.2357, 0.3617]], "relaxed_in": "r²SCAN+rVV10", "before_relaxation": {"source": "a calculated one, made by putting other elements into a structure from the Materials Project or the Crystallography Open Database and relaxing it with the learned potential PET-OMat", "space_group": "I-42m", "cell": {"a": 6.24, "c": 12.18}, "sites": [["Cu", "4d", 0, 0.5, 0.25], ["Hg", "2a", 0, 0, 0], ["Ge", "2b", 0, 0, 0.5], ["Te", "8i", 0.2355, 0.2355, 0.3613]]}}, "values": {"formation_energy_eV_per_atom": -0.123, "energy_above_hull_meV_per_atom": 1, "cohesive_energy_eV_per_atom": 3.01, "band_gap_eV": 0.0, "states_at_fermi_level_per_eV_per_atom": 0.03, "unenhanced_sommerfeld_coefficient_mJ_per_K2_per_mol_of_atoms": 0.07, "density_g_per_cm3": 6.71, "volume_Å3_per_atom": 28.17, "magnetic_order": "none", "formation_energy_with_spin_orbit_eV_per_atom": -0.123, "band_gap_with_spin_orbit_eV": 0.0, "states_at_fermi_level_with_spin_orbit_per_eV_per_atom": 0.03, "dimensions_of_bonding": 3, "is_polar": false, "nearest_neighbours_Å": {"Cu–Te": 2.55, "Ge–Te": 2.63, "Hg–Te": 2.83}, "neighbours": {"Cu": "4 Te at 2.55 Å [CuTe₄ tetrahedron, angles 106 to 117°]", "Hg": "4 Te at 2.83 Å [HgTe₄ tetrahedron]", "Ge": "4 Te at 2.63 Å [GeTe₄ tetrahedron, angles 102 to 113°]", "Te": "2 Cu at 2.55 Å, 1 Ge at 2.63 Å and 1 Hg at 2.83 Å"}, "lowest_mixture_of_other_formulas": [{"formula": "Cu3GeTe4", "space_group": "I-42m", "share_of_atoms": 0.667, "formation_energy_eV_per_atom": -0.117, "structure_is_by_analogy": true}, {"formula": "HgTe", "space_group": "F-43m", "share_of_atoms": 0.25, "formation_energy_eV_per_atom": -0.161, "structure_is_from": "the Materials Project"}, {"formula": "GeTe", "space_group": "R-3m", "share_of_atoms": 0.083, "formation_energy_eV_per_atom": -0.069, "structure_is_from": "Alexandria"}], "energy_above_that_mixture_meV_per_atom": 1}, "measured": ["Measured: density 6.783 g/cm³ (stannite, 300 K, X-ray)."], "notes_on_the_results": {"notes": ["The states at the Fermi level are averaged over about 0.1 eV. Its bands overlap so little that this average may be what gives it most of them, so they and the Sommerfeld coefficient are only rough.", "Through its 4 Te, Cu shares corners with 4 Cu (Cu–Te–Cu 117°), 4 Hg and 4 Ge. Through its 4 Te, Hg shares corners with 8 Cu and 4 Ge. Through its 4 Te, Ge shares corners with 8 Cu and 4 Hg.", "The formation energy is relative to fcc Cu, solid Hg, diamond Ge and trigonal Te.", "The relaxed crystal is itself among the listed phases, one from Alexandria.", "No lower state came from starting with parallel spins.", "It has no gap, as the valence and conduction bands overlap, by at least 0.12 eV.", "With spin–orbit coupling it has no gap, as the valence and conduction bands overlap by at least 0.25 eV. Without it there is none, as they overlap by at least 0.12 eV. The two overlaps come from different k-points, so a change in them needn't all be the coupling's."]}, "run_times": {"relaxation_and_ground_state": ["The learned potential PET-MAD, first guess at the structure, which DFT may not use (8 atoms): 16 s on 4 vCPUs (Intel Xeon).", "r²SCAN+rVV10 single point, 5 runs (8 atoms): from 11 s (147 k-points, light settings) to 23 s (432 k-points) on 4 vCPUs (AMD EPYC), summing to 80 s.", "r²SCAN+rVV10 relaxation (8 atoms, 200 k-points, 5 steps): 13 s on 16 vCPUs (AMD EPYC).", "r²SCAN+rVV10 single point with band energies, 2 runs (8 atoms, 200 k-points): 14 s (bands at 112 k-points) and 27 s (bands at 301 k-points) on 16 vCPUs (AMD EPYC).", "r²SCAN+rVV10 single point with band energies (8 atoms, 200 k-points, bands at 14 k-points): 14 s on 4 vCPUs (AMD EPYC).", "r²SCAN+rVV10 single point with density of states (8 atoms, 75 k-points, 600-point k-mesh for the density of states): 30 s on 4 vCPUs (AMD EPYC).", "r²SCAN+rVV10+SOC single point with density of states (8 atoms, 75 k-points, 600-point k-mesh for the density of states): 49 s on 16 vCPUs (AMD EPYC).", "r²SCAN+rVV10+SOC single point with band energies (8 atoms, 75 k-points, bands at 8 k-points): 11 s on 16 vCPUs (AMD EPYC).", "Together these used 40 vCPU-minutes."]}}